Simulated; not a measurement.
{"capacitor": "A film of wurtzite Al₀.₆₇Sc₀.₃₃N (0001), 8 cation planes thick, at the polar bulk's lattice, between Mo(110) electrodes, with W in place of the metal of the electrode's first plane at the top face", "model": "It's a periodic stack at 0 K, which starts as one domain with abrupt, coherent interfaces, though the search may move their outermost anions. One slab of the electrode joins the film's top to the next image's bottom, which shorts the capacitor. The cell's area is 82.9 Å², each plane has 9 of the film's cations, and the electrodes are strained onto it. The alloy is one ordered arrangement, with the same composition in every layer, and its rarer cations in zigzag chains of neighbours across the film, so its gap can differ from a random alloy's. Unless a change is named, the film starts stoichiometric, in whole bilayers. Polarisation is counted from the flat, layered form's, so it points to the metal-polar face.", "method": "Plane-wave PAW DFT in VASP 6.6.1 at 520 eV, with 3 irreducible k-points, Gaussian smearing of 0.15 eV and no spin. For each face the learned potential PET-MAD proposed structures, from a basin-hopping search of the registry and the outermost atoms' places, at one orientation of the electrode. Where it found several low ones, they were ranked by three DFT steps each, in a film of 6 cation planes whose middle was held as in the bulk. The whole stack's atoms and its third cell vector were then relaxed in r²SCAN+rVV10, with PET-MAD proposing the steps. Every other method is a single point on that structure. A barrier is the distance from the Fermi level to the film's band edge, extrapolated to its outermost cations along the straight line of the electrostatic potential at its middle's atoms, whose slope is the field. In a polar (001) fluorite that line is fitted with a tail from each face, which falls to 31% a plane, so its field is the one that the middle would have without the faces' distortions. r²SCAN+rVV10's edges are those of a crystal that repeats the film's middle, on a Γ-centred mesh and without spin–orbit coupling. Each other method's edges are those, moved by its difference from r²SCAN+rVV10 in the bulk. r²SCAN+rVV10, PBEsol, LDA and RPBE, whose gaps are too small, are each self-consistent in the whole stack, as is TASK, whose gap is wider. The values with HSE06's edges keep r²SCAN+rVV10's potential and Fermi level in the stack. The polarisation is the Berry phase of the crystal that repeats the middle, and the displacement field adds the electrons' response to the film's field, by PBEsol's optical permittivity. A layer's offset is null where it lacks a fifth or more of the bulk's anions. A contact is a pair within 1.2 times the sum of its covalent radii, and isn't a bond where anions lie between two metals.", "known_errors": "These ideal interfaces miss our marks against measured ones, which are rough, oxidised and full of defects. Our 52 barriers with HSE06's edges are a mean of 0.6 eV (28%) off, counting three that we couldn't calculate as wholly wrong, and their changes between electrodes 0.47 eV (94%), with 71% of signs right. In GaN the Fermi level always came out too near the valence band, by up to 1.2 eV. In our own tests, HSE06 in the whole stack differed from its edges alone by a mean of 0.15 eV, and by up to 0.7 (25%). An electrode twice as thick moved two stacks' barriers by up to 0.07 eV (3%), and Quantum ESPRESSO matched VASP's PBEsol barriers to a mean of 0.01 eV (under 1%). The barriers' changes on switching also miss our mark. Eight are a mean of 0.7 eV (130%) from measured ones, which is worse than guessing no change. SrRuO₃'s screening length on BaTiO₃ is 2.1 and 3.4 times two measured ones. An electrode twice as thick moved two stacks' changes by 0.05 eV (14 and 10%). The four built-in voltages that we checked against measurements were a mean of 1.3 V (about 190%) off, and two had the wrong sign. These energies have no measured values to be checked against. Faces of nearly the same energy can have very different barriers, and the search can miss a lower one. Between HfO₂, Hf₀.₅Zr₀.₅O₂ and ZrO₂ on one electrode, beyond the usual shift between those films, 30% of the barriers differed by over 0.25 eV (14% of their mean), and the worst by 2.5 eV, which can reverse the change on switching. So such a difference may come from the face that was found, and not from the film or electrode.", "numerical_checks": {"polarised_upwards": "The relaxation took 7 DFT points, and left a largest force of 0.027 eV/Å. A single point with spin ended with no moment over 0.05 µB. A finer k-mesh moves PBEsol's barriers by up to 0.005 eV (0.2% of its gap), and the voltage across the film from 0.379 to 0.376 V (by 1%).", "polarised_downwards": "The relaxation took 11 DFT points, and left a largest force of 0.027 eV/Å. A single point with spin ended with no moment over 0.05 µB. A finer k-mesh moves PBEsol's barriers by up to 0.011 eV (0.4% of its gap), and the voltage across the film from -0.387 to -0.389 V (by 0%)."}, "the_film's_bulk": {"lattice": "stress-free", "atoms_in_its_cell": 12, "that_cell's_r²SCAN+rVV10_edges_A": [5.636, 5.657, 4.96], "angles_deg": [90.0, 90.0, 119.9], "gaps_eV": {"r²SCAN+rVV10": 3.28, "PBEsol": 2.8, "LDA": 2.75, "RPBE": 2.94, "TASK": 3.93, "HSE06": 4.2}, "the_polar_phase's_r²SCAN+rVV10_polarisation_across_the_film_uC_per_cm2": 106.3, "its_PBEsol_optical_permittivity": 5.7}, "the_electrodes": {"crystal": "bcc Mo", "face": "Mo(110)", "r²SCAN+rVV10_bulk_a_b_c_A": [3.14, 3.14, 3.14], "principal_strains_to_fit_the_film_percent": [3.6, -4.3], "atomic_planes": 5, "atoms_in_its_first_plane": {"Mo": 12}}, "on_switching": {"about": "Each polarity has its own lowest interfaces, so these include any change in their bonding or registry, which a real electrode may not follow. The effective screening length is ε₀ times the barrier's change over the displacement field's, and is negative where that bonding outweighs the imperfect screening.", "the_bottom_electrode": {"electron_barrier_with_the_polarisation_pointing_away_less_towards_it_eV": {"r²SCAN+rVV10": -0.34, "PBEsol": -0.32, "LDA": -0.3, "RPBE": -0.33, "TASK": -0.37, "the_methods_agree_in_sign": "yes", "PBEsol_on_a_finer_k-mesh": -0.31}, "r²SCAN+rVV10_effective_screening_length_A": -0.014}, "the_top_electrode": {"electron_barrier_with_the_polarisation_pointing_away_less_towards_it_eV": {"r²SCAN+rVV10": -0.49, "PBEsol": -0.45, "LDA": -0.43, "RPBE": -0.47, "TASK": -0.52, "the_methods_agree_in_sign": "yes", "PBEsol_on_a_finer_k-mesh": -0.45}, "r²SCAN+rVV10_effective_screening_length_A": -0.019}, "built-in_voltage_as_the_top's_electron_barrier_less_the_bottom's_interpolated_to_no_displacement_field_V": {"r²SCAN+rVV10": 0.0, "PBEsol": 0.0, "LDA": -0.01, "RPBE": -0.01, "TASK": 0.0, "the_methods_agree_in_sign": "too close to tell"}, "mean_of_the_two_electron_barriers_upwards_less_downwards_eV": {"r²SCAN+rVV10": 0.07, "PBEsol": 0.06, "LDA": 0.07, "RPBE": 0.07, "TASK": 0.08, "the_methods_agree_in_sign": "yes"}, "energy_polarised_upwards_less_downwards_J_per_m2": {"r²SCAN+rVV10": -0.26, "PBEsol": -0.22, "LDA": -0.22, "RPBE": -0.25, "the_methods_agree_in_sign": "yes", "PBEsol_on_a_finer_k-mesh": -0.19}, "r²SCAN+rVV10_voltage_on_the_top_electrode_that_would_make_both_equally_stable_to_first_order_V": 0.12}, "what_the_change_does": {"about": "These are against the same capacitor with no change. The changed face was searched afresh, so they include any change in its reconstruction or registry, which can outweigh a small change's own effect.", "without_the_change": "It stays polar, with 103% of the bulk's polarisation across its middle.", "polarised_upwards": {"outcome": "It stays polar, with 103% of the bulk's polarisation across its middle.", "shift_of_the_top's_electron_barrier_eV": {"r²SCAN+rVV10": 0.07, "PBEsol": 0.06, "LDA": 0.06, "RPBE": 0.07, "TASK": 0.09, "the_methods_agree_in_sign": "yes"}}, "polarised_downwards": {"outcome": "It stays polar, with 103% of the bulk's polarisation across its middle.", "shift_of_the_top's_electron_barrier_eV": {"r²SCAN+rVV10": -0.04, "PBEsol": -0.04, "LDA": -0.04, "RPBE": -0.05, "TASK": -0.03, "the_methods_agree_in_sign": "too close to tell"}}}, "polarised_upwards": {"outcome": "It stays polar, with 103% of the bulk's polarisation across its middle.", "between_the_outermost_cation_planes_A": 17.44, "barriers_at_the_bottom_and_top_eV": {"HSE06's edges on r²SCAN+rVV10's line-up": {"for_electrons": [1.43, 1.84], "for_holes": [2.84, 2.43]}, "r²SCAN+rVV10": {"for_electrons": [1.09, 1.5], "for_holes": [2.27, 1.85]}, "PBEsol": {"for_electrons": [0.85, 1.23], "for_holes": [2.02, 1.64]}, "LDA": {"for_electrons": [0.82, 1.18], "for_holes": [2.0, 1.64]}, "RPBE": {"for_electrons": [0.95, 1.34], "for_holes": [2.06, 1.67]}, "TASK": {"for_electrons": [1.43, 1.87], "for_holes": [2.57, 2.12]}, "PBEsol_on_a_finer_k-mesh": {"for_electrons": [0.85, 1.23], "for_holes": [2.02, 1.64]}}, "upward_field_in_the_film_MV_per_cm": {"r²SCAN+rVV10": 2.4, "PBEsol": 2.2, "LDA": 2.1, "RPBE": 2.2, "TASK": 2.6}, "r²SCAN+rVV10_in_the_middle": {"upward_polarisation_of_its_structure_at_no_field_uC_per_cm2": 109.3, "upward_displacement_field_uC_per_cm2": 110.5, "strain_across_the_film_percent": 0.4}, "r²SCAN+rVV10_cation_planes_from_the_bottom": {"height_A": [0.0, 2.48, 4.97, 7.46, 9.95, 12.44, 14.92, 17.44], "cations'_offset_above_their_layer's_anions_A": [0.54, 0.51, 0.52, 0.52, 0.52, 0.52, 0.52, 0.55], "that_offset_in_the_bulk_A": [0.5, 0.5, 0.5, 0.5, 0.5, 0.5, 0.5, 0.5], "states_at_the_Fermi_level_per_eV_and_cation": [0.035, 0.0038, 0.00047, 7.6e-05, 0.00022, 0.001, 0.009, 0.04], "cations'_mean_Bader_charge_e": [2.18, 2.23, 2.23, 2.23, 2.23, 2.23, 2.22, 2.09]}, "r²SCAN+rVV10_interfaces": {"bottom": {"outermost_cations_to_the_electrode's_first_plane_A": 2.55, "that_plane's_buckling_A": 0.29, "outermost_non-metals'_heights_beyond_those_cations_A": {"N": [0.19, 0.21, 0.35, 0.44, 0.64, 0.68, 0.69, 0.84, 0.86]}, "contacts_from_the_film_to_the_electrode": [{"pair": "N–Mo", "per_nm2": 19.3, "shortest_and_mean_A": [2.07, 2.33]}, {"pair": "Al–Mo", "per_nm2": 13.3, "shortest_and_mean_A": [2.66, 2.92]}, {"pair": "Sc–Mo", "per_nm2": 15.7, "shortest_and_mean_A": [2.75, 3.28]}], "Bader_charge_of_the_electrode's_nearer_half_e_per_nm2": 3.37, "outermost_non-metals'_mean_Bader_charges_e": {"N": -2.01}, "search": "PET-MAD relaxed 192 structures, and DFT tried 4. In J/m² over the chosen one they had 0.00, 0.31, 0.23, 0.30 in r²SCAN+rVV10, roughly, and 0.00, 0.25, 0.29, 0.30 on PET-MAD."}, "top": {"outermost_cations_to_the_electrode's_first_plane_A": 2.62, "that_plane's_buckling_A": 0.35, "outermost_non-metals'_heights_beyond_those_cations_A": {"N": [-0.65, -0.6, -0.6, -0.59, -0.59, -0.57, -0.54, -0.48, -0.36]}, "contacts_from_the_film_to_the_electrode": [{"pair": "Al–W", "per_nm2": 19.3, "shortest_and_mean_A": [2.75, 3.02]}, {"pair": "N–W", "per_nm2": 1.2, "shortest_and_mean_A": [2.79, 2.79]}, {"pair": "Sc–W", "per_nm2": 16.9, "shortest_and_mean_A": [2.79, 3.49]}], "Bader_charge_of_the_electrode's_nearer_half_e_per_nm2": -3.78, "outermost_non-metals'_mean_Bader_charges_e": {"N": -2.21}, "search": "PET-MAD relaxed 192 structures, and DFT tried 4. In J/m² over the chosen one they had 0.00, 0.30, 0.26, 0.06 in r²SCAN+rVV10, roughly, and 0.00, 0.21, 0.23, 0.23 on PET-MAD."}}, "r²SCAN+rVV10_structure": {"formula": "Sc24N72Al48W12Mo48", "cell_A": [[5.636, 0.0, 0.0], [-2.818, 14.715, 0.0], [-0.754, 2.101, 31.47]], "only_these_atoms_are_printed": "those from 0.7 Å inside the outermost cations' planes to 3.7 Å outside", "atoms_x_y_z_A": "Mo -0.55 10.33 -2.71; Mo 4.44 0.41 -2.66; Mo 1.83 7.60 -2.63; Mo 3.86 5.17 -2.60; Mo 0.71 12.57 -2.58; Mo 0.05 2.67 -2.54; Mo 1.68 0.12 -2.52; Mo 0.78 5.28 -2.51; Mo 2.70 2.80 -2.50; Mo -1.11 7.84 -2.50; Mo -2.30 12.56 -2.45; Mo 2.27 9.91 -2.42; N -0.92 11.62 -0.86; N 4.41 1.85 -0.84; N 1.89 12.92 -0.69; N 1.54 3.00 -0.68; N 1.70 6.64 -0.64; N -1.03 7.98 -0.44; N -0.91 4.92 -0.35; N 2.12 9.82 -0.21; N -0.84 14.67 -0.19; Sc 0.01 9.75 -0.08; Sc 5.55 0.06 -0.07; Sc 2.63 4.84 -0.05; Al 0.07 13.05 0.00; Al 2.70 1.64 0.01; Al 2.92 11.48 0.03; Al 2.82 8.08 0.04; Al -0.17 3.24 0.05; Al -0.05 6.53 0.08; N 2.89 11.55 16.79; N 0.12 3.07 16.84; N 2.88 7.99 16.85; N -0.17 9.77 16.85; N 0.07 12.87 16.86; N 2.98 1.79 16.88; N 0.04 6.67 16.90; N 2.61 4.89 16.96; N 2.69 14.66 17.08; Sc 1.90 9.79 17.35; Sc -0.84 14.70 17.39; Al -0.97 11.37 17.41; Sc -0.92 4.84 17.43; Al -0.98 8.18 17.46; Al 1.83 6.54 17.46; Al 1.89 3.22 17.47; Al 1.87 12.99 17.48; Al 4.76 1.64 17.52; W 2.77 14.67 19.87; W 1.92 4.87 19.94; W 0.04 7.27 20.01; W 2.86 7.36 20.03; W 0.88 2.46 20.04; W 3.69 2.44 20.06; W -1.85 9.82 20.07; W -0.92 12.25 20.09; W 0.93 9.77 20.11; W 1.90 12.19 20.11; W -0.01 14.68 20.18; W -0.91 4.84 20.22"}}, "polarised_downwards": {"outcome": "It stays polar, with 103% of the bulk's polarisation across its middle.", "between_the_outermost_cation_planes_A": 17.44, "barriers_at_the_bottom_and_top_eV": {"HSE06's edges on r²SCAN+rVV10's line-up": {"for_electrons": [1.77, 1.35], "for_holes": [2.48, 2.9]}, "r²SCAN+rVV10": {"for_electrons": [1.43, 1.02], "for_holes": [1.9, 2.32]}, "PBEsol": {"for_electrons": [1.17, 0.78], "for_holes": [1.68, 2.07]}, "LDA": {"for_electrons": [1.12, 0.75], "for_holes": [1.68, 2.05]}, "RPBE": {"for_electrons": [1.28, 0.87], "for_holes": [1.72, 2.12]}, "TASK": {"for_electrons": [1.79, 1.35], "for_holes": [2.19, 2.63]}, "PBEsol_on_a_finer_k-mesh": {"for_electrons": [1.16, 0.77], "for_holes": [1.69, 2.08]}}, "upward_field_in_the_film_MV_per_cm": {"r²SCAN+rVV10": -2.4, "PBEsol": -2.2, "LDA": -2.1, "RPBE": -2.3, "TASK": -2.5}, "r²SCAN+rVV10_in_the_middle": {"upward_polarisation_of_its_structure_at_no_field_uC_per_cm2": -108.9, "upward_displacement_field_uC_per_cm2": -110.2, "strain_across_the_film_percent": 0.3}, "r²SCAN+rVV10_cation_planes_from_the_bottom": {"height_A": [0.0, 2.51, 5.0, 7.49, 9.98, 12.47, 14.95, 17.44], "cations'_offset_above_their_layer's_anions_A": [-0.55, -0.52, -0.52, -0.52, -0.52, -0.52, -0.52, -0.54], "that_offset_in_the_bulk_A": [-0.5, -0.5, -0.5, -0.5, -0.5, -0.5, -0.5, -0.5], "states_at_the_Fermi_level_per_eV_and_cation": [0.054, 0.011, 0.0013, 0.00024, 0.00011, 0.00067, 0.0052, 0.05], "cations'_mean_Bader_charge_e": [2.03, 2.22, 2.22, 2.22, 2.22, 2.22, 2.22, 2.18]}, "r²SCAN+rVV10_interfaces": {"bottom": {"outermost_cations_to_the_electrode's_first_plane_A": 2.59, "that_plane's_buckling_A": 0.43, "outermost_non-metals'_heights_beyond_those_cations_A": {"N": [-0.64, -0.61, -0.61, -0.59, -0.57, -0.55, -0.54, -0.49, -0.32]}, "contacts_from_the_film_to_the_electrode": [{"pair": "N–Mo", "per_nm2": 1.2, "shortest_and_mean_A": [2.64, 2.64]}, {"pair": "Al–Mo", "per_nm2": 14.5, "shortest_and_mean_A": [2.76, 2.91]}, {"pair": "Sc–Mo", "per_nm2": 16.9, "shortest_and_mean_A": [2.79, 3.47]}], "Bader_charge_of_the_electrode's_nearer_half_e_per_nm2": -3.25, "outermost_non-metals'_mean_Bader_charges_e": {"N": -2.21}, "search": "PET-MAD relaxed 192 structures, and DFT tried 4. In J/m² over the chosen one they had 0.00, 0.04, 0.25, 0.27 in r²SCAN+rVV10, roughly, and 0.00, 0.20, 0.25, 0.26 on PET-MAD."}, "top": {"outermost_cations_to_the_electrode's_first_plane_A": 2.58, "that_plane's_buckling_A": 0.27, "outermost_non-metals'_heights_beyond_those_cations_A": {"N": [0.12, 0.26, 0.43, 0.47, 0.6, 0.65, 0.71, 0.72, 0.9]}, "contacts_from_the_film_to_the_electrode": [{"pair": "N–W", "per_nm2": 18.1, "shortest_and_mean_A": [2.05, 2.32]}, {"pair": "Al–W", "per_nm2": 18.1, "shortest_and_mean_A": [2.68, 3.05]}, {"pair": "Sc–W", "per_nm2": 15.7, "shortest_and_mean_A": [2.71, 3.31]}], "Bader_charge_of_the_electrode's_nearer_half_e_per_nm2": 3.33, "outermost_non-metals'_mean_Bader_charges_e": {"N": -2.01}, "search": "PET-MAD relaxed 192 structures, and DFT tried 4. In J/m² over the chosen one they had 0.00, 0.04, 0.23, 0.24 in r²SCAN+rVV10, roughly, and 0.00, 0.16, 0.20, 0.22 on PET-MAD."}}, "r²SCAN+rVV10_structure": {"formula": "Sc24N72Al48Mo48W12", "cell_A": [[5.636, 0.0, 0.0], [-2.818, 14.715, 0.0], [1.062, -5.309, 31.46]], "only_these_atoms_are_printed": "those from 0.7 Å inside the outermost cations' planes to 3.7 Å outside", "atoms_x_y_z_A": "Mo 3.22 0.03 -2.74; Mo -1.53 9.86 -2.73; Mo 1.38 2.45 -2.65; Mo -0.57 4.87 -2.65; Mo 4.21 2.41 -2.65; Mo 3.10 7.46 -2.57; Mo 2.28 12.21 -2.56; Mo -0.54 12.32 -2.56; Mo 0.30 7.31 -2.55; Mo 2.33 4.87 -2.54; Mo 1.21 9.81 -2.49; Mo 0.39 0.05 -2.32; Al -1.84 13.03 -0.07; Al 3.86 6.54 -0.03; Al 0.96 1.71 -0.03; Al 1.01 11.45 -0.02; Al 3.76 3.28 -0.02; Sc 3.70 0.02 0.01; Al 1.07 8.16 0.02; Sc -1.81 9.84 0.04; Sc 0.92 4.88 0.09; N 0.19 0.01 0.32; N 3.00 4.93 0.49; N 0.28 9.81 0.54; N -0.06 12.90 0.55; N 2.86 8.03 0.57; N 0.00 6.70 0.59; N 2.78 11.61 0.61; N 2.74 1.82 0.61; N -0.10 3.12 0.64; Al 2.81 8.14 17.36; Al 0.17 3.28 17.38; Al 2.83 11.43 17.41; Al 2.98 1.66 17.42; Al 0.00 13.00 17.44; Al 0.02 6.58 17.44; Sc 0.09 9.78 17.46; Sc 2.98 4.83 17.50; N 3.68 9.78 17.57; Sc 0.11 0.09 17.59; N 0.81 14.64 17.70; N 3.82 6.69 17.87; N 1.22 1.88 17.91; N 0.87 4.93 18.04; N 4.11 3.05 18.10; N 1.06 11.58 18.16; N 1.07 8.02 18.16; N -1.80 12.82 18.34; W 3.44 6.90 19.90; W -0.33 11.90 19.91; W 0.64 14.46 19.91; W 1.39 1.95 19.95; W -0.47 4.50 19.98; W -1.48 9.47 19.98; W 2.35 11.88 20.01; W 1.45 9.33 20.05; W 4.18 2.15 20.08; W 0.50 6.99 20.16; W 2.18 4.54 20.16; W -2.16 14.19 20.17"}}, "run_times": ["r²SCAN+rVV10 relaxation of the film's bulk crystal in VASP (12 atoms): 1,844 s on 32 vCPUs (AMD EPYC).", "r²SCAN+rVV10, PBEsol, LDA, RPBE, TASK band edges of the film's bulk crystal in VASP (12 atoms): 82 s on 32 vCPUs (Intel Xeon).", "HSE06 band edges of the film's bulk crystal in VASP (12 atoms): 927 s on 32 vCPUs (AMD EPYC).", "r²SCAN+rVV10 Berry phases and PBEsol optical permittivity of the film's bulk crystal in VASP (12 atoms): 672 s on 32 vCPUs (AMD EPYC).", "r²SCAN+rVV10 relaxation of an electrode's bulk crystal in VASP (2 atoms): 164 s on 16 vCPUs (AMD EPYC).", "search for an interface's structure with the learned potential PET-MAD, 4 runs (132 atoms): 461 to 781 s each on 32 vCPUs (AMD EPYC, Intel Xeon).", "first relaxation of a capacitor with the learned potential PET-MAD, 18 runs (168 to 204 atoms): 13 to 27 s each on 8 vCPUs (AMD EPYC, Intel Xeon).", "r²SCAN+rVV10 relaxation of a capacitor in VASP, with steps from PET-MAD, 20 runs (168 to 204 atoms): 2,495 to 6,528 s each on 32 vCPUs (AMD EPYC, Intel Xeon).", "r²SCAN+rVV10 single point of a capacitor in VASP, with Bader charges by critic2, 3 runs (204 atoms): 1,691 to 2,701 s each on 32 vCPUs (AMD EPYC).", "PBEsol, LDA, RPBE single points of a capacitor in VASP, 3 runs (204 atoms): 1,436 to 2,003 s each on 32 vCPUs (AMD EPYC, Intel Xeon).", "PBEsol single point of a capacitor in VASP, 3 runs (204 atoms): 916 to 1,859 s each on 32 vCPUs (AMD EPYC, Intel Xeon).", "r²SCAN+rVV10 single point of a capacitor with spin in VASP, 3 runs (204 atoms): 2,960 to 4,527 s each on 32 vCPUs (Intel Xeon).", "TASK single point of a capacitor in VASP, 3 runs (204 atoms): 2,221 to 3,376 s each on 32 vCPUs (AMD EPYC).", "r²SCAN+rVV10 band edges and Berry phase of a crystal that repeats the film's middle in VASP, 3 runs (12 atoms): 86 to 150 s each on 32 vCPUs (AMD EPYC, Intel Xeon)."]}